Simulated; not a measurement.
{"material": "amorphous SiO₂/largely crystalline HfO₂ with an oxide layer of Ge, at 10.9×10¹⁴ cations/cm²", "family": "thinner and thicker dipole layers between amorphous silica and largely crystalline hafnia", "design": {"dopant": "Ge", "codopant": null, "share": 50, "cations": 12}, "added_cations_1e14_per_cm2": {"Ge": 10.88}, "method": "Learned potentials made this structure. NEP89 quenched the two films, and PET-MAD relaxed them, and then, with every mass set to 25 u, melted the middle of the stack at 5000 K, held it at 3200 K for 4.5 ps, cooled it to 1400 K in 9 ps and then to 100 K, and relaxed it. r²SCAN at 500 eV (PAW, Γ point, dipole correction) then relaxed it for up to 12 steps, towards 0.12 eV/Å. Atoms tagged 0 stayed where the potentials put them, and those tagged 2 moved as one body. The undoped stacks' and crystalline oxides' values were calculated beforehand in the DFT code, with the same PAW files. A threshold shift is the vacuum step of a blank, which is the same stack with a layer of HfO₂, less this stack's. The blank's layer has as many cations as this one. What HSE06 adds to the blank is taken from a blank with eight. No cell was tested for whether bonds still join the silica to the hafnia.", "check_against_measurements": "At this dose the method failed its check. With La, Al and Y, mean shifts from the blank were 0.37 V off, where predicting no shift gives 0.29, though the three came out in the measured order. From the stack with no layer, which wasn't the check's zero, they were 0.20 V off. The measured values were interpolated or scaled from other doses, and the other elements and quantities are unchecked at this one. No measured shift was compared for Ge.", "limits": "There is no silicon channel, gate metal or fixed charge, and the layer was put at the interface by hand. The potentials have no explicit long-range electrostatics. PET-MAD's energies favour large dipoles more than r²SCAN's do, so it probably exaggerates differences between layers. The slab's free faces can set its gap. The melt's height is fixed by an assumed volume for each oxide, which the added thickness mostly repeats.", "note": "This is one small glass. Its step scatters from glass to glass by 0.6 to 1.2 V, depending on the layer, so only the mean of many is a prediction. A state's shares are as the DFT code divides it among the atoms, and another division would give other shares.", "zero_of_the_shifts": "The blank only adds HfO₂ to HfO₂, which should shift nothing, yet its vacuum step lies 0.41 ± 0.05 V from that of the stack with no layer, for an unknown cause. So the zero of these shifts is unsure by about that much, and those from the blank were mostly more negative than the measured ones. This layer's mean shift is negative from the blank and positive from the stack with no layer, so the calculation doesn't show which way it moves a threshold.", "threshold_shift_of_all_cells_V": {"mean": -0.323, "standard_error": 0.074, "cells": 127, "mean_from_the_stack_with_no_layer": 0.088}, "r2SCAN": {"vacuum_step_hafnia_less_silica_eV": -2.357, "slab_gap_eV": 3.855, "highest_filled_state_shares": {"Si": 0.0, "O": 0.95, "Hf": 0.04, "Ge": 0.01}, "lowest_empty_state_shares": {"Si": 0.01, "O": 0.58, "Hf": 0.13, "Ge": 0.28}, "threshold_shift_V": 0.421, "largest_force_left_eV_per_angstrom": 0.083, "dopants": {"Ge": {"effective_coordination_number": 4.08, "oxygen_bond_angstrom": 1.768, "share_of_its_oxygens_on_Si": 0.37, "share_of_its_oxygens_on_Hf": 0.42}}, "Si_O_Si_bridges": 39, "oxygens_on_one_Si": 18, "O_O_bonds": 0}, "structure_from_the_learned_potentials": {"cell_angstrom": [10.5, 10.5, 30.0], "elements": "Si O Si Si Si O O Si O O Si O O O O O Si O Si O O O O Si O Si Si O O O O Si O O O Si Si Si O O O Si Si Si Si O Si O O O O O O Si O O Si O O O O O O O O O Si O O Si O O Hf Hf O O O O Hf O Hf O O O O O O O Hf O O O O Hf Hf O O O Hf Hf O O Hf Hf O O O Hf O O O O O O O Hf Hf O Hf O O O O O O O O Hf O Hf O Hf Hf O O Hf O Hf O Hf O Hf Hf O O O O O O Ge Ge O Ge O O Ge O O O Ge O O O O O O O Ge O Ge O O O Ge O Ge Ge O Ge Ge", "tags": "000101000001100001110101011000110100001110110110101011000011010011101011212221211122111211212222122122212211221122212211112211121211211221221111111111111111111111111111111111111111", "positions_angstrom": [[4.517, 4.554, 6.004], [3.075, 4.313, 6.697], [4.161, 9.939, 6.021], [6.179, 5.915, 15.549], [8.043, 7.101, 6.086], [4.713, 9.18, 11.946], [4.951, 3.144, 5.347], [3.866, 0.668, 8.502], [1.1, 3.578, 8.364], [8.564, 9.489, 8.452], [5.426, 1.963, 6.364], [0.67, 3.08, 14.701], [10.067, 10.423, 10.576], [9.339, 2.092, 8.092], [1.422, 2.11, 6.256], [8.844, 5.83, 5.49], [1.598, 0.598, 6.837], [3.704, 6.109, 21.37], [10.23, 2.106, 13.821], [7.449, 9.658, 10.812], [9.036, 8.365, 6.148], [3.129, 3.512, 14.134], [6.899, 2.22, 6.93], [7.814, 6.18, 12.932], [2.257, 0.732, 8.316], [4.553, 5.489, 10.3], [8.874, 9.392, 10.056], [7.51, 6.721, 7.584], [4.508, 1.939, 7.718], [8.569, 0.456, 6.195], [2.93, 8.37, 10.219], [3.551, 9.7, 10.945], [5.689, 4.797, 7.111], [4.378, 1.83, 11.983], [2.621, 10.382, 5.802], [6.006, 6.187, 7.883], [9.541, 4.578, 6.206], [8.461, 1.982, 6.711], [3.099, 5.763, 9.534], [5.773, 6.16, 9.468], [6.894, 7.411, 12.421], [9.264, 9.726, 6.985], [1.992, 3.84, 15.222], [4.151, 7.813, 15.746], [1.624, 3.633, 6.811], [0.517, 1.223, 12.727], [0.643, 10.397, 11.833], [5.227, 0.574, 5.549], [5.814, 3.242, 13.466], [0.638, 4.596, 5.946], [9.208, 3.006, 12.938], [5.017, 7.252, 7.162], [2.224, 10.407, 11.518], [2.714, 6.848, 10.727], [9.304, 4.631, 7.839], [4.519, 5.859, 5.013], [5.155, 7.275, 5.536], [0.322, 10.137, 7.03], [6.714, 10.178, 13.456], [4.043, 6.356, 11.611], [6.736, 7.377, 5.152], [4.987, 3.983, 10.555], [4.384, 8.617, 5.114], [4.37, 9.854, 7.66], [4.272, 0.293, 9.988], [9.643, 3.582, 10.31], [8.565, 3.518, 11.54], [8.979, 3.137, 5.689], [1.275, 6.618, 11.426], [10.008, 3.449, 8.724], [5.44, 4.629, 16.372], [7.827, 4.947, 11.852], [3.711, 3.013, 23.467], [1.925, 6.718, 20.655], [8.954, 1.602, 22.982], [3.713, 1.641, 24.941], [1.964, 4.131, 23.165], [9.382, 6.642, 13.022], [0.212, 3.016, 23.462], [6.77, 3.119, 18.6], [4.524, 9.53, 19.553], [8.068, 9.008, 15.735], [5.46, 1.602, 22.981], [3.709, 6.9, 24.912], [4.884, 6.647, 14.87], [0.371, 8.018, 21.253], [9.536, 6.488, 15.82], [1.966, 9.388, 23.153], [3.915, 5.122, 18.017], [2.845, 8.018, 19.461], [7.212, 4.461, 24.986], [2.289, 5.161, 19.215], [3.708, 4.458, 24.987], [0.215, 8.271, 23.433], [5.46, 5.609, 24.551], [8.96, 4.128, 23.17], [0.195, 0.292, 21.021], [3.718, 9.697, 24.971], [8.965, 0.346, 24.559], [2.066, 8.63, 17.537], [5.46, 4.129, 23.175], [0.214, 4.461, 24.98], [7.214, 8.267, 23.437], [5.424, 2.576, 20.349], [0.211, 6.901, 24.905], [5.457, 6.856, 22.959], [1.891, 2.101, 19.229], [8.765, 5.934, 21.026], [5.469, 9.385, 23.156], [1.964, 6.86, 22.955], [6.842, 6.704, 16.796], [3.353, 10.149, 21.011], [7.209, 1.643, 24.943], [0.216, 9.698, 24.971], [0.214, 1.642, 24.932], [9.839, 9.213, 19.904], [3.716, 8.268, 23.435], [7.209, 6.901, 24.914], [0.767, 3.784, 19.52], [5.701, 7.992, 20.357], [7.915, 3.523, 16.471], [8.313, 10.497, 20.155], [8.956, 6.857, 22.956], [7.218, 9.698, 24.976], [7.274, 2.693, 21.324], [3.654, 2.648, 21.357], [3.482, 10.211, 17.95], [1.963, 5.609, 24.544], [2.711, 8.465, 15.562], [7.209, 3.015, 23.468], [0.208, 5.403, 20.655], [3.126, 1.748, 17.586], [8.961, 5.609, 24.546], [8.925, 8.174, 18.121], [5.367, 0.822, 19.682], [5.467, 0.347, 24.56], [1.968, 1.604, 22.98], [9.008, 1.625, 20.877], [8.964, 9.386, 23.154], [1.967, 0.347, 24.557], [8.274, 5.486, 18.986], [2.053, 1.115, 21.014], [7.054, 7.309, 18.675], [8.298, 7.69, 20.427], [3.924, 7.093, 17.228], [6.76, 0.783, 16.012], [5.407, 5.803, 19.188], [4.198, 0.763, 14.474], [5.261, 9.01, 15.722], [8.441, 3.924, 18.137], [6.22, 3.034, 16.882], [0.295, 9.028, 12.657], [5.696, 10.433, 14.858], [10.342, 4.372, 17.633], [7.242, 5.651, 14.359], [10.35, 7.522, 11.885], [1.442, 1.117, 16.624], [0.267, 9.181, 16.119], [9.362, 2.906, 19.275], [5.37, 6.339, 20.995], [1.541, 5.405, 15.339], [7.334, 2.527, 11.088], [9.031, 0.465, 17.526], [6.485, 9.263, 18.199], [4.244, 3.27, 18.756], [2.572, 3.628, 16.746], [4.819, 2.097, 16.545], [6.449, 9.071, 12.124], [9.425, 7.894, 10.436], [4.291, 2.315, 13.686], [0.756, 9.634, 18.64], [0.352, 2.819, 21.324], [9.602, 1.079, 14.907], [9.383, 8.102, 16.413], [6.857, 5.465, 21.359], [7.545, 10.095, 17.048], [0.391, 5.732, 16.62], [0.958, 6.949, 17.699], [5.747, 2.914, 11.686], [10.382, 0.433, 16.348]]}, "structure_after_r2SCAN": {"cell_angstrom": [10.5, 10.5, 30.0], "elements": "Si O Si Si Si O O Si O O Si O O O O O Si O Si O O O O Si O Si Si O O O O Si O O O Si Si Si O O O Si Si Si Si O Si O O O O O O Si O O Si O O O O O O O O O Si O O Si O O Hf Hf O O O O Hf O Hf O O O O O O O Hf O O O O Hf Hf O O O Hf Hf O O Hf Hf O O O Hf O O O O O O O Hf Hf O Hf O O O O O O O O Hf O Hf O Hf Hf O O Hf O Hf O Hf O Hf Hf O O O O O O Ge Ge O Ge O O Ge O O O Ge O O O O O O O Ge O Ge O O O Ge O Ge Ge O Ge Ge", "tags": "000101000001100001110101011000110100001110110110101011000011010011101011212221211122111211212222122122212211221122212211112211121211211221221111111111111111111111111111111111111111", "positions_angstrom": [[4.517, 4.554, 6.004], [3.075, 4.313, 6.697], [4.161, 9.939, 6.021], [6.256, 5.949, 15.469], [8.043, 7.101, 6.086], [4.755, 9.183, 11.926], [4.951, 3.144, 5.347], [3.866, 0.668, 8.502], [1.1, 3.578, 8.364], [8.564, 9.489, 8.452], [5.426, 1.963, 6.364], [0.701, 3.127, 14.65], [10.117, 10.428, 10.546], [9.339, 2.092, 8.092], [1.422, 2.11, 6.256], [8.844, 5.83, 5.49], [1.598, 0.598, 6.837], [3.806, 6.147, 21.28], [10.26, 2.142, 13.784], [7.503, 9.69, 10.808], [9.036, 8.365, 6.148], [3.17, 3.5, 14.079], [6.899, 2.22, 6.93], [7.857, 6.187, 12.857], [2.257, 0.732, 8.316], [4.592, 5.485, 10.329], [8.914, 9.408, 10.04], [7.51, 6.721, 7.584], [4.508, 1.939, 7.718], [8.569, 0.456, 6.195], [2.977, 8.37, 10.196], [3.581, 9.699, 10.937], [5.689, 4.797, 7.111], [4.413, 1.818, 12.02], [2.621, 10.382, 5.802], [6.006, 6.187, 7.883], [9.541, 4.578, 6.206], [8.461, 1.982, 6.711], [3.143, 5.742, 9.55], [5.794, 6.148, 9.47], [6.937, 7.424, 12.366], [9.264, 9.726, 6.985], [2.034, 3.875, 15.15], [4.218, 7.806, 15.663], [1.624, 3.633, 6.811], [0.535, 1.244, 12.697], [0.668, 10.407, 11.82], [5.227, 0.574, 5.549], [5.887, 3.164, 13.525], [0.638, 4.596, 5.946], [9.227, 3.041, 12.923], [5.017, 7.252, 7.162], [2.253, 10.383, 11.532], [2.758, 6.853, 10.716], [9.304, 4.631, 7.839], [4.519, 5.859, 5.013], [5.155, 7.275, 5.536], [0.322, 10.137, 7.03], [6.761, 10.184, 13.425], [4.079, 6.38, 11.615], [6.736, 7.377, 5.152], [5.036, 3.996, 10.642], [4.384, 8.617, 5.114], [4.37, 9.854, 7.66], [4.283, 0.309, 9.987], [9.658, 3.575, 10.306], [8.575, 3.516, 11.522], [8.979, 3.137, 5.689], [1.319, 6.642, 11.413], [10.008, 3.449, 8.724], [5.536, 4.678, 16.309], [7.83, 4.946, 11.793], [3.827, 3.091, 23.347], [2.031, 6.749, 20.544], [9.07, 1.68, 22.862], [3.829, 1.719, 24.822], [2.079, 4.209, 23.045], [9.423, 6.626, 12.953], [0.328, 3.094, 23.343], [6.878, 3.125, 18.475], [4.632, 9.573, 19.456], [8.134, 9.068, 15.662], [5.575, 1.68, 22.861], [3.824, 6.979, 24.793], [4.953, 6.654, 14.78], [0.463, 8.055, 21.133], [9.628, 6.536, 15.728], [2.082, 9.466, 23.033], [4.021, 5.138, 17.928], [2.952, 8.061, 19.368], [7.327, 4.54, 24.866], [2.415, 5.183, 19.14], [3.824, 4.537, 24.868], [0.33, 8.349, 23.314], [5.575, 5.687, 24.431], [9.076, 4.206, 23.051], [0.305, 0.34, 20.911], [3.833, 9.775, 24.852], [9.08, 0.424, 24.439], [2.155, 8.678, 17.447], [5.575, 4.207, 23.056], [0.329, 4.539, 24.86], [7.33, 8.346, 23.318], [5.541, 2.626, 20.231], [0.326, 6.979, 24.785], [5.573, 6.934, 22.839], [2.014, 2.136, 19.117], [8.885, 5.99, 20.924], [5.584, 9.464, 23.036], [2.079, 6.939, 22.835], [6.926, 6.747, 16.704], [3.468, 10.194, 20.924], [7.324, 1.721, 24.823], [0.331, 9.777, 24.852], [0.329, 1.72, 24.813], [9.924, 9.264, 19.809], [3.831, 8.346, 23.315], [7.324, 6.979, 24.794], [0.878, 3.823, 19.4], [5.785, 8.013, 20.249], [8.008, 3.562, 16.355], [8.4, 10.542, 20.094], [9.071, 6.935, 22.836], [7.334, 9.776, 24.857], [7.394, 2.761, 21.203], [3.767, 2.705, 21.239], [3.587, 10.251, 17.858], [2.079, 5.687, 24.424], [2.78, 8.46, 15.478], [7.324, 3.093, 23.348], [0.317, 5.438, 20.544], [3.216, 1.778, 17.464], [9.077, 5.687, 24.426], [9.013, 8.191, 18.031], [5.476, 0.862, 19.608], [5.582, 0.425, 24.44], [2.083, 1.683, 22.86], [9.116, 1.675, 20.767], [9.079, 9.464, 23.034], [2.082, 0.425, 24.438], [8.364, 5.51, 18.892], [2.164, 1.163, 20.903], [7.141, 7.327, 18.588], [8.39, 7.742, 20.337], [4.013, 7.093, 17.146], [6.784, 0.806, 15.983], [5.513, 5.795, 19.118], [4.207, 0.693, 14.457], [5.339, 8.99, 15.679], [8.54, 3.954, 18.024], [6.315, 3.065, 16.756], [0.292, 9.045, 12.646], [5.741, 10.422, 14.821], [10.424, 4.423, 17.527], [7.311, 5.658, 14.288], [10.392, 7.541, 11.849], [1.528, 1.131, 16.529], [0.334, 9.215, 16.027], [9.473, 2.936, 19.154], [5.475, 6.365, 20.907], [1.627, 5.451, 15.241], [7.36, 2.499, 11.103], [9.113, 0.493, 17.474], [6.573, 9.291, 18.137], [4.363, 3.27, 18.62], [2.605, 3.664, 16.679], [4.871, 2.205, 16.345], [6.491, 9.086, 12.089], [9.465, 7.908, 10.407], [4.339, 2.279, 13.736], [0.842, 9.679, 18.538], [0.474, 2.873, 21.203], [9.639, 1.123, 14.879], [9.445, 8.145, 16.316], [6.986, 5.53, 21.279], [7.624, 10.138, 16.994], [0.485, 5.786, 16.527], [1.074, 6.972, 17.629], [5.786, 2.885, 11.734], [10.458, 0.461, 16.284]]}, "run_times": ["melt and quench of 2 cells with the learned potential PET-MAD, 64 runs (180 atoms): 3,212 to 9,440 s each on 4 vCPUs (AMD EPYC, Intel Xeon).", "r²SCAN relaxation, 128 runs (180 atoms): 86 to 940 s each on 16 vCPUs (AMD EPYC, Intel Xeon).", "HSE06 single point, 4 runs (180 atoms): 495 to 1,134 s each on 16 vCPUs (AMD EPYC)."]}